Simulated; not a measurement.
{"formula": "CH8BN", "space_group": "Pnma", "property": "electric field gradients and quadrupole couplings", "method": {"name": "r²SCAN+rVV10", "program": "dft", "known_error": "In our tests on 74 crystals, 83 quadrupole couplings of various elements lay typically 10% from the measured ones, and within 25% four times in five, though small ones can be far off."}, "notes": ["The gradients are for atoms at rest. Vzz is the tensor's principal value of largest size. A coupling is the size of eQVzz/h, for the isotope's tabulated quadrupole moment Q (Stone, IAEA, INDC(NDS)-0833, 2021). A site's number counts its element's sites in the structure's order.", "Our tests had no ²H, and no ¹⁴N in a molecule. Where water or a CH₃, NH₃ or NH₄ group turns, a measured coupling is an average, and can be far smaller.", "The remaining notes are on the crystal's structure and ground state.", "In a crystal of molecules, the gap in r²SCAN+rVV10 was typically 35 to 45% narrower than by G₀W₀ in our tests."], "values": {"sites": {"C": {"Vzz_1e21_V_per_m2": 3.34, "asymmetry": 0.01}, "H1": {"Vzz_1e21_V_per_m2": 2.74, "asymmetry": 0.05, "isotope": "2H", "quadrupole_coupling_size_MHz": 0.19, "highest_NQR_line_MHz": 0.144}, "H2": {"Vzz_1e21_V_per_m2": 1.8, "asymmetry": 0.05, "isotope": "2H", "quadrupole_coupling_size_MHz": 0.124, "highest_NQR_line_MHz": 0.094}, "H3": {"Vzz_1e21_V_per_m2": 3.14, "asymmetry": 0.06, "isotope": "2H", "quadrupole_coupling_size_MHz": 0.217, "highest_NQR_line_MHz": 0.166}, "H4": {"Vzz_1e21_V_per_m2": 1.79, "asymmetry": 0.04, "isotope": "2H", "quadrupole_coupling_size_MHz": 0.124, "highest_NQR_line_MHz": 0.094}, "H5": {"Vzz_1e21_V_per_m2": 2.8, "asymmetry": 0.07, "isotope": "2H", "quadrupole_coupling_size_MHz": 0.193, "highest_NQR_line_MHz": 0.148}, "B": {"Vzz_1e21_V_per_m2": 1.46, "asymmetry": 0.11, "Vzz_axis": "towards a neighbouring N", "isotope": "11B", "quadrupole_coupling_size_MHz": 1.43, "highest_NQR_line_MHz": 0.718}, "N": {"Vzz_1e21_V_per_m2": -3.55, "asymmetry": 0.72, "isotope": "14N", "quadrupole_coupling_size_MHz": 1.76, "highest_NQR_line_MHz": 1.63}}}, "structure": {"cell": {"a": 11.057, "b": 6.29, "c": 4.815}, "sites": [["C", "4c", 0.2107, 0.25, 0.1601], ["H", "4c", 0.2354, 0.25, 0.3792], ["H", "4c", 0.4232, 0.25, 0.6882], ["H", "8d", 0.043, 0.1203, 0.2282], ["H", "8d", 0.0749, 0.092, 0.7023], ["H", "8d", 0.2473, 0.1093, 0.0592], ["B", "4c", 0.0335, 0.25, 0.8137], ["N", "4c", 0.0778, 0.25, 0.1277]], "relaxed_in": "r²SCAN+rVV10", "starting_structure": "a measured one from the Crystallography Open Database"}, "ground_state": {"method": "r²SCAN+rVV10", "program": "dft", "energy_above_hull_meV_per_atom": 132, "magnetic_order": "none"}, "notes_on_the_results": {"notes": ["Among the atoms of B, Vzz lies along 2 different directions.", "By Löwdin's projections, B's p orbital along the axis of Vzz holds 0.61 electrons, and the two across it 0.98 each on average. These counts move charge from anions to cations, so they compare only between sites with like neighbours, and to about 0.03 electron. In our tests such counts followed large changes of a gradient, but not always those of about 10%.", "The remaining notes are on the crystal's structure and ground state.", "Its volume ends 7% smaller than in the measured structure from which it began. The calculation leaves out thermal and zero-point expansion."]}, "run_times": {"this_property": ["r²SCAN+rVV10 single point with electric field gradients (44 atoms, 120 k-points): 4 s on 16 vCPUs (AMD EPYC).", "r²SCAN+rVV10 single point (44 atoms, 120 k-points): 18 s on 16 vCPUs (Intel Xeon).", "Together these used 5.9 vCPU-minutes."]}}